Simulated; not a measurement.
{"formula": "SrLaAuO3", "space_group": "Cmcm", "property": "spin–orbit splittings at the band edges", "method": {"name": "r²SCAN with spin–orbit coupling", "program": "dft", "known_error": "In our tests on 11 semiconductors with no atom heavier than tellurium, r²SCAN's split-off energies were typically 5% under the measured ones (in Carrier and Wei, arXiv:cond-mat/0403409), while its gaps are usually too narrow, and its spin splittings have had only one test against measurement (Sakano et al., arXiv:1205.3005)."}, "notes": ["The bands, and so the gap, were made self-consistent with spin–orbit coupling, with no atom moved.", "The crystal has an inversion, which with time reversal keeps every level twofold, so no band's spins are split.", "Coordinates of k are in the reciprocal axes of the conventional cell.", "The remaining notes are on the crystal's structure and ground state.", "In our tests on compounds of Rh, Ir, Pd, Pt or Au with oxygen or a halogen, the gap in r²SCAN was typically 30 to 50% narrower than HSE06's, which may itself be too wide.", "With spin–orbit coupling a gap in r²SCAN is usually too narrow, so it needn't be nearer the real one than the gap without."], "values": {"r²SCAN_gap_without_the_coupling_eV": 2.53, "r²SCAN_gap_with_the_coupling_eV": 2.4, "valence_top_at": "Γ", "conduction_bottom_at": "zone-boundary point k = (0.5, 0.5, 0)", "valence_spin_splitting_meV": 0, "valence_spin_splitting_coefficient_α_eV_Å": 0, "conduction_spin_splitting_meV": 0, "conduction_spin_splitting_coefficient_α_eV_Å": 0}, "structure": {"cell": {"a": 3.955, "b": 13.346, "c": 8.672}, "sites": [["Sr", "4c", 0, 0.3208, 0.25], ["La", "4a", 0, 0, 0], ["Au", "4c", 0, 0.623, 0.25], ["O", "4c", 0, 0.9254, 0.25], ["O", "8f", 0, 0.3834, 0.52]], "relaxed_in": "r²SCAN", "starting_structure": "a calculated one from the Open Quantum Materials Database"}, "ground_state": {"method": "r²SCAN", "program": "dft", "energy_above_hull_meV_per_atom": 95, "magnetic_order": "none"}, "notes_on_the_results": {"notes": ["Without the coupling, neither edge is a threefold level that lies clear of the other bands, so no split-off energy is given."]}, "run_times": {"this_property": ["r²SCAN+SOC single point with band energies (12 atoms, 48 k-points, with a search for the band edges over many further k-points): 16 s on 16 vCPUs (AMD EPYC)."]}}